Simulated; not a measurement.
{"formula": "Ti3SiC2", "space_group": "P6_3/mmc", "property": "sound speeds, the Debye temperature, and rough estimates of the thermal conductivity", "method": {"name": "Christoffel's equation for sound, starting from the crystal as relaxed in r²SCAN+D4", "program": "dft", "run_in": "r²SCAN+D4", "by_quantity": ["Debye temperature, longitudinal speed of sound, transverse speed of sound: r²SCAN+D4, from the elastic constants"], "in_general": "The elastic constants, from strained cells in the ground state's own method, give the speeds and the Debye temperature. Cahill's model gives the conductivity of a glass, and Slack's formula a rough one for the crystal, with no scattering calculated and the anharmonicity guessed from Poisson's ratio. In our test on 51 measured crystals, with r²SCAN's elastic constants, Slack's was typically off by a factor of 2.6, either way. The ground state's own program gives the stresses. Our own scripts fit the elastic constants to them, and apply the published formulas."}, "structure": {"cell": {"a": 3.06, "c": 17.638}, "sites": [["Ti", "2a", 0, 0, 0], ["Ti", "4f", "1/3", "2/3", 0.1351], ["Si", "2b", 0, 0, 0.25], ["C", "4f", "1/3", "2/3", 0.5725]], "relaxed_in": "r²SCAN+D4", "starting_structure": "a measured one from the Crystallography Open Database"}, "values": {"longitudinal_sound_speed_of_a_polycrystal_in_km/s": 9.36, "shear_sound_speed_of_a_polycrystal_in_km/s": 5.77, "Debye_mean_of_the_sound_speeds_in_km/s": 6.36, "highest_sound_speed_in_any_direction_in_km/s": 9.48, "lowest_sound_speed_in_any_direction_in_km/s": 5.53, "acoustic_impedance_of_a_polycrystal_in_MRayl": 42.5, "Debye_temperature_from_the_elastic_constants_in_K": 829, "least_lattice_thermal_conductivity_at_300_K_by_Cahill's_model_in_W/(m_K)": 1.53, "lattice_thermal_conductivity_at_300_K_by_Slack's_formula_in_W/(m_K)": null}, "notes_on_the_results": {"notes": ["Sound, from the elastic constants by the DFT code's r²SCAN+D4: in a polycrystal 9.36 km/s lengthwise and 5.77 in shear, from a bulk modulus of 197 GPa, a shear modulus of 151 GPa and a density of 4.54 g/cm³. Its acoustic impedance is 42.5 MRayl.", "The three waves' speeds in km/s are 9.25, 5.98 and 5.71 along a; 9.15, 5.98 and 5.98 along c. Over all directions they range from 5.53 to 9.48.", "Debye temperature: 829 K, from a mean speed of 6.36 km/s, which is over the single crystal's directions and weights the slowest waves most.", "Cahill's model gives 1.53 W/(m K) at 300 K for the conductivity that its lattice would have as a glass, which is roughly the least that it could have.", "In r²SCAN+D4 it is a metal, whose electrons carry and scatter heat, so Slack's estimate is left out.", "A scan of these strained cells with the program dftd4 found no sharp step in D4."]}, "run_times": {"this_calculation": ["r²SCAN+D4 relaxation in a fixed cell for the elastic constants, 5 runs (12 atoms, 1,936 k-points): from 20 s (3 steps) to 70 s (5 steps) on 16 vCPUs, summing to 3.9 min.", "dftd4, D4 dispersion coefficients under strain (12 atoms): 1 s on 4 vCPUs (AMD EPYC).", "Together these used 62 vCPU-minutes."]}}